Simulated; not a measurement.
{"formula": "Hf3InN", "space_group": "Cmcm", "property": "relaxed structure and formation energy", "method": {"name": "r²SCAN", "program": "dft", "known_error": "On compounds other than oxides and halides in our tests, it missed measured formation enthalpies by 0.06 eV per atom and volumes by 1.6% on average. Its competing phases and elements may have used any of our builds. Put on one zero, their energies agreed within 0.13 meV per atom in nine of ten, but about one magnetic run in fifty ended in another state."}, "notes": ["A learned potential took the relaxation's first steps, and DFT finished it. No distortion of lower symmetry was looked for, except any that an order of spins or orbitals brings, so the crystal may be unstable against one.", "The values with spin–orbit coupling rest on a further run, with no atom moved. All the others leave it out.", "The hull is built from a list of measured and predicted phases of these elements, in the same method. Most of those were relaxed by a learned potential and then loosely by DFT, which in a few left the potential's cell as it was.", "In our tests the cohesive energies of 22 transition metals missed by 0.4 eV per atom on average, and a compound carries its elements' errors in proportion.", "The states at the Fermi level are averaged over about 0.1 eV.", "A label such as Hf1 counts that element's sites, in the structure's order.", "The formation energy is relative to hcp Hf, tetragonal In and N₂ molecules."], "structure": {"cell": {"a": 3.325, "b": 11.752, "c": 9.058}, "sites": [["Hf", "4c", 0, 0.0345, 0.25], ["Hf", "8f", 0, 0.3779, 0.0361], ["In", "4c", 0, 0.7467, 0.25], ["N", "4a", 0, 0, 0]], "relaxed_in": "r²SCAN", "before_relaxation": {"source": "a calculated one, made by putting other elements into a structure from the Materials Project or the Crystallography Open Database and relaxing it with the learned potential PET-OMat", "space_group": "Cmcm", "cell": {"a": 3.304, "b": 11.8, "c": 9.201}, "sites": [["Hf", "4c", 0, 0.0307, 0.25], ["Hf", "8f", 0, 0.3772, 0.0339], ["In", "4c", 0, 0.7457, 0.25], ["N", "4a", 0, 0, 0]]}}, "values": {"formation_energy_eV_per_atom": -0.962, "energy_above_hull_meV_per_atom": 0, "cohesive_energy_eV_per_atom": 6.22, "band_gap_eV": 0.0, "states_at_fermi_level_per_eV_per_atom": 0.41, "unenhanced_sommerfeld_coefficient_mJ_per_K2_per_mol_of_atoms": 0.97, "density_g_per_cm3": 12.47, "volume_Å3_per_atom": 17.69, "magnetic_order": "none", "formation_energy_with_spin_orbit_eV_per_atom": -0.965, "band_gap_with_spin_orbit_eV": 0.0, "states_at_fermi_level_with_spin_orbit_per_eV_per_atom": 0.42, "dimensions_of_bonding": 3, "is_polar": false, "nearest_neighbours_Å": {"Hf–N": 2.22, "Hf–In": 2.98}, "neighbours": {"Hf1": "2 N at 2.30 Å (160° apart), 3 In (2 at 3.00 and 1 at 3.38 Å) and 10 Hf (4 at 3.15, 4 at 3.25 and 2 at 3.32 Å)", "Hf2": "2 N at 2.22 Å (97° apart), 9 Hf at 2.94 to 3.50 Å and 3 In at 2.98 Å", "In": "9 Hf (6 at 2.98, 2 at 3.00 and 1 at 3.38 Å) and 2 In at 3.32 Å", "N": "6 Hf (4 at 2.22 and 2 at 2.30 Å) [NHf₆ octahedron, angles 83 to 97°]"}, "lowest_mixture_of_other_formulas": [{"formula": "Hf2InN", "space_group": "P6_3/mmc", "share_of_atoms": 0.533, "formation_energy_eV_per_atom": -1.136, "structure_is_by_analogy": true}, {"formula": "Hf3N", "space_group": "P6_322", "share_of_atoms": 0.267, "formation_energy_eV_per_atom": -1.051, "structure_is_from": "Alexandria"}, {"formula": "Hf2In", "space_group": "I4/mmm", "share_of_atoms": 0.2, "formation_energy_eV_per_atom": -0.22, "structure_is_by_analogy": true}], "energy_above_that_mixture_meV_per_atom": -32}, "notes_on_the_results": {"notes": ["Learned potentials relaxed some other structures of this formula and put them higher, and DFT didn't calculate them. The nearest is in space group Pm-3m, and is estimated to lie about 120 meV per atom higher.", "The relaxed crystal is itself among the listed phases, one built by analogy with a form of Hf₃AlN.", "No lower state came from starting with parallel spins."]}, "run_times": {"relaxation_and_ground_state": ["r²SCAN single point, 5 runs (10 atoms): from 9 s (81 k-points, spin-polarised) to 26 s (576 k-points) on 4 vCPUs, summing to 90 s.", "r²SCAN relaxation (10 atoms, 240 k-points, 5 steps): 52 s on 4 vCPUs (Intel Xeon Platinum 8488C).", "r²SCAN relaxation (10 atoms, 576 k-points, 5 steps): 14 s on 16 vCPUs (AMD EPYC).", "r²SCAN single point with band energies (10 atoms, 288 k-points, bands at 242 k-points): 18 s on 16 vCPUs (AMD EPYC).", "r²SCAN single point with density of states (10 atoms, 108 k-points, 864-point k-mesh for the density of states): 28 s on 4 vCPUs (Intel Xeon 6975P-C).", "r²SCAN+SOC single point with density of states (10 atoms, 108 k-points, 864-point k-mesh for the density of states): 4 s on one H100 GPU.", "Together these used 20 vCPU-minutes and 4 s of an H100."]}}